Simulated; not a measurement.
{"formula": "Ni3SiS4", "space_group": "C2", "property": "magnetic ground state among collinear orders", "method": {"name": "r²SCAN", "program": "dft", "known_error": "On metals of V to Ni other than oxides and halides in our tests, it told rightly whether a magnet has a net moment or is an antiferromagnet in 82 of 96, made strong magnets' net moments 14% too large on average, and gave moments to 13 of 22 that have no magnetic order. Its competing phases and elements may have used any of our builds. Put on one zero, their energies agreed within 0.13 meV per atom in nine of ten, but about one magnetic run in fifty ended in another state."}, "notes": ["The moments are spins alone, and a site's is that within a sphere whose radius is about 0.4 of its atom's shortest bond.", "A label such as Ni1 counts that element's sites, in the structure's order.", "Plain r²SCAN's moments in the antiferromagnetic metals that we tested were about right where the measured ones are large, but 1 to 2 μB too high where those are about 2 μB or less. Plain r²SCAN also gives moments, small or large, to many metals that have no magnetic order.", "Without a U, r²SCAN can turn an insulating sulfide or selenide with moments into a metal, as r²SCAN did GaV₄S₈ in our tests, though most such metals had no gap in HSE06 either."], "caution": "Some of these results are doubtful; see the notes after them.", "structure": {"cell": {"a": 11.223, "b": 5.05, "c": 5.179, "beta": 114.81}, "sites": [["Ni", "2a", 0, 0, 0], ["Ni", "4c", 0.2498, 0.9662, 0.7604], ["Si", "2b", 0, 0.4954, 0.5], ["S", "4c", 0.1214, 0.2501, 0.8521], ["S", "4c", 0.1232, 0.7351, 0.3664]], "relaxed_in": "r²SCAN", "starting_structure": "a calculated one from the Open Quantum Materials Database"}, "values": {"magnetic_order": "antiferromagnetic", "kind_of_order_is_decided_in_this_method": true, "net_moment_μB_per_formula_unit": 0.0, "site_moments_μB": {"Ni1": [0.97, -0.97], "Ni2": [0.99, -0.99], "S1": [0.09, -0.09], "S2": [0.06, -0.06]}, "list_of_orders": [{"order": "parallel spins", "energy_meV_per_magnetic_atom": 0}, {"order": "the ground state's order (spins opposed in 1/3 of the Ni–Ni pairs at 3.61 Å and half at 5.09 Å)", "energy_meV_per_magnetic_atom": 1.4}, {"order": "spins opposed in 1/3 of the Ni–Ni pairs at 3.61 Å and all at 5.09 Å", "energy_meV_per_magnetic_atom": 3.3}, {"order": "spins opposed in half of the Ni–Ni pairs at 3.61 Å and none at 5.09 Å", "energy_meV_per_magnetic_atom": 21}]}, "ground_state": {"method": "r²SCAN", "program": "dft", "energy_above_hull_meV_per_atom": 75}, "notes_on_the_results": {"notes": ["By their coarse meshes of k-points, the list's energies can be several meV off.", "The crystal's relaxation began in space group I-42m with 8 atoms in the primitive cell, and didn't keep that symmetry.", "Spins are parallel out to 3.54 Å, and opposed in all of the Ni2–Ni2 pairs at 3.70 Å and in none of the Ni1–Ni2 pairs at 3.71 Å. The spins form (001) layers 1.1 to 2.4 Å apart, three up and three down. In the usual tetragonal axes of the undistorted crystal, they are (101) layers.", "This is the lowest state found from ten collinear starts. The list's distances and energies, per Ni, are from rougher runs with fewer k-points, on the structure to which parallel spins first relaxed. With the two compared states relaxed and with the full k-points, this state lies 9.3 meV per Ni below parallel spins. The list leaves out further states, from +35 up.", "This order ends lower than in the list, after a relaxation that strains the crystal by up to 3.1% and shifts atoms by up to 0.12 Å.", "Parallel spins gain 17.4 meV per Ni by a distortion that changes the crystal's symmetry, to which an opposed order led, and the comparison allows for that."]}}